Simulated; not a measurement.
{"formula": "Mg6Bi3Sb", "space_group": "Cmc2_1", "property": "refractive index and optical absorption", "method": {"name": "r²SCAN+rVV10 by independent particles, moved to HSE06's gap, without excitons, local fields, phonons or spin–orbit coupling", "program": "dft", "known_error": "In our test on PbTe, whose gap spin–orbit coupling nearly closes, this method falsely made it a solar cell of 28% efficiency."}, "notes": ["If p, d or f levels of Bi and Sb form a band edge, spin–orbit coupling mixes them, which can shrink the spread between polarisations.", "The onsets share the error of HSE06's gap. In our tests on 56 compounds of Tl, Pb or Bi, HSE06 without spin–orbit coupling missed the measured gap by 0.5 eV on average, and was usually too wide.", "The remaining notes are on the crystal's structure and ground state.", "The ground state's two gaps alone don't show whether spin–orbit coupling has inverted the bands.", "Without spin–orbit coupling, the gap in r²SCAN+rVV10 of a compound of Pb, Bi or Po can be far wider than the real one, as it is in PbTe and Bi₂Te₃.", "With spin–orbit coupling a gap in r²SCAN+rVV10 is usually too narrow, unless the bands are inverted, so it needn't be nearer the real one than the gap without."], "caution": "Some of these results are doubtful; see the notes after them.", "values": {"refractive_index_at_long_wavelengths": 3.55, "electronic_permittivity": 12.6, "refractive_index_at_589_nm": 4.55, "refractive_index_at_589_nm_by_polarisation": {"along a": 4.47, "along b": 4.54, "along c": 4.65}, "birefringence_at_long_wavelengths": 0.116, "birefringence_at_589_nm": 0.181, "abbe_number": null, "onset_of_direct_absorption_at_1_per_μm_eV": 1.02, "onset_above_band_gap_eV": 0.21, "onset_of_direct_absorption_at_10_per_μm_eV": 1.85, "direct_absorption_at_589_nm_per_μm": 19, "efficiency_of_an_ideal_solar_cell_0.5_μm_thick_by_direct_absorption_percent": 22.9}, "structure": {"cell": {"a": 11.742, "b": 13.992, "c": 7.144}, "sites": [["Mg", "4a", 0, 0.0237, 0], ["Mg", "4a", 0, 0.2081, 0.3248], ["Mg", "8b", 0.155, 0.4853, 0.4095], ["Mg", "8b", 0.1601, 0.2548, 0.8982], ["Bi", "4a", 0, 0.3911, 0.137], ["Bi", "8b", 0.2072, 0.1126, 0.1841], ["Sb", "4a", 0, 0.1534, 0.6925]], "relaxed_in": "r²SCAN+rVV10", "starting_structure": "a calculated one from the Alexandria database"}, "ground_state": {"method": "r²SCAN+rVV10", "program": "dft", "energy_above_hull_meV_per_atom": 51, "magnetic_order": "none"}, "notes_on_the_results": {"notes": ["Spin–orbit coupling takes much of HSE06's gap, so this spectrum, which lacks it, may be far from the real one.", "Every transition is moved up by 0.01 eV, which makes the least direct gap 0.81 eV, as in HSE06. That is also its band gap.", "The transition across r²SCAN+rVV10's least direct gap, at Γ, is allowed: its Kane energy 2|p|²/m is 4.57 eV, as a mean over polarisations (14 along a, 0.00 along b and 0.00 along c). That is summed over the 2 transitions within about 0.03 eV of the lowest. Another strong transition lies only 0.12 eV higher, and isn't counted.", "Some polarisation reaches 1 per μm at 0.89 eV, and at 1.09 eV all of them do, a spread of 0.20 eV. By axis, it is first reached at 0.89 eV along a, 1.09 eV along b and 1.02 eV along c.", "Up to 8 eV, the mean ε₂, smoothed by 0.1 eV, has a peak of 23 at 3.0 eV.", "Light of 589 nm lies above the direct gap, so the index there is the real part of a complex one, which we haven't tested and which can change fast with the wavelength. The mean index rises by 0.3775 from 656 to 486 nm, for an Abbe number of 9.4, which doesn't count, since the crystal absorbs at or near those wavelengths.", "Sunlight (AM1.5G) offers 53.9 mA/cm² above the band gap of 0.81 eV, of which a film 500 nm thick on a mirror, with no reflection at its front, absorbs 47.6. With only the radiative loss of a perfect absorber with that gap, a film's efficiency would be 22.9%.", "Spin–orbit coupling, which is left out, narrows the least direct gap by 0.48 eV, and may move the onsets by as much. A solar cell's efficiency could be far from this one.", "Spin–orbit coupling may invert these bands, which would make this spectrum's edge false."]}, "run_times": {"this_property": ["HSE06 single point with band energies (20 atoms, 36 k-points, bands at 5 k-points): 66 s on 32 vCPUs (Intel Xeon).", "r²SCAN+rVV10 single point with independent-particle optics (20 atoms, 54 k-points, 223 bands, k·p interpolation between the k-points): 70 s on 16 vCPUs (AMD EPYC).", "r²SCAN+rVV10 single point with independent-particle optics (20 atoms, 54 k-points, 1 k-point for the optics, 32 empty bands): 36 s on 16 vCPUs (AMD EPYC).", "Together these used 63 vCPU-minutes."]}}